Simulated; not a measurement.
{"formula": "Sr2EuTaO6", "space_group": "R-3", "property": "relaxed structure and formation energy", "method": {"name": "r²SCAN", "program": "dft", "known_error": "On oxides and halides in our tests, it missed measured formation enthalpies by 0.07 eV per atom and volumes by 1% on average. Its competing phases and elements may have used any of our builds. Put on one zero, their energies agreed within 0.13 meV per atom in nine of ten, but about one magnetic run in fifty ended in another state."}, "notes": ["A learned potential took the relaxation's first steps, and DFT finished it. No distortion of lower symmetry was looked for, except any that an order of spins or orbitals brings, so the crystal may be unstable against one.", "The values with spin–orbit coupling rest on a further run, with no atom moved and the spins started along c. All the others leave it out.", "The hull is built from a list of measured and predicted phases of these elements, in the same method. Most of those were relaxed by a learned potential and then loosely by DFT, which in a few left the potential's cell as it was.", "In our tests the cohesive energies of 22 transition metals missed by 0.4 eV per atom on average, and a compound carries its elements' errors in proportion.", "Through its 9 O, Sr shares faces with 1 Eu and 1 Ta, edges with 6 Sr, 3 Eu and 3 Ta, and corners with 6 Sr. Through its 6 O, Eu shares faces with 2 Sr, edges with 6 Sr, and corners with 6 Ta. Through its 6 O, Ta shares faces with 2 Sr, edges with 6 Sr, and corners with 6 Eu.", "r²SCAN puts Eu's filled 4f levels too high, which narrows the gap of a compound of divalent Eu or closes it, and its volume can be 5% too small. It also binds trivalent Eu too weakly, by about 0.6 eV for each Eu atom beyond its usual error, in our test against measurement.", "Beside the open 4f shell of trivalent Ce, Eu or Yb, the gap in r²SCAN usually opens at the 4f levels, and was 4 to 8 times too narrow in our tests on five oxides.", "r²SCAN can choose the wrong magnetic order, or give one to a crystal that really has none."], "caution": "Some of these results are doubtful; see the notes after them.", "values": {"formation_energy_eV_per_atom": -3.25, "energy_above_hull_meV_per_atom": 11, "cohesive_energy_eV_per_atom": 6.33, "band_gap_eV": 0.7, "gap_is_direct": false, "least_direct_gap_eV": 0.84, "density_g_per_cm3": 6.91, "volume_Å3_per_atom": 14.51, "magnetic_order": "ferromagnetic", "kind_of_order_is_decided_in_this_method": false, "net_moment_μB_per_formula_unit": 6.0, "formation_energy_with_spin_orbit_eV_per_atom": -3.256, "band_gap_with_spin_orbit_eV": 0.6, "dimensions_of_bonding": 3, "is_polar": false, "nearest_neighbours_Å": {"Ta–O": 2.0, "Eu–O": 2.29, "Sr–O": 2.5}, "neighbours": {"Sr": "9 O (3 at 2.50, 3 at 2.80 and 3 at 3.12 Å) [3 more O at 3.47 Å]", "Eu": "6 O at 2.29 Å [EuO₆ octahedron, angles 85 to 95°]", "Ta": "6 O at 2.00 Å [TaO₆ octahedron]", "O": "1 Ta at 2.00 Å, 1 Eu at 2.29 Å and 3 Sr (1 at 2.50, 1 at 2.80 and 1 at 3.12 Å)"}, "shortest_distances_of_other_pairs_Å": {"Sr–Ta": 3.43, "Sr–Eu": 3.6}, "lowest_mixture_of_other_formulas": [{"formula": "Sr4Ta2O9", "space_group": "P2_1/c", "share_of_atoms": 0.75, "formation_energy_eV_per_atom": -3.276, "structure_is_from": "Alexandria"}, {"formula": "Eu2O3", "space_group": "Ia-3", "share_of_atoms": 0.25, "formation_energy_eV_per_atom": -3.137}], "energy_above_that_mixture_meV_per_atom": -9}, "structure": {"cell": {"a": 5.955, "c": 14.172}, "sites": [["Sr", "6c", 0, 0, 0.2578], ["Eu", "3a", 0, 0, 0], ["Ta", "3b", 0, 0, 0.5], ["O", "18f", 0.0315, 0.4346, 0.2479]], "relaxed_in": "r²SCAN", "before_relaxation": {"source": "a calculated one, made by putting other elements into a structure from the Materials Project or the Crystallography Open Database and relaxing it with the learned potential PET-OMat", "space_group": "R-3", "cell": {"a": 6.008, "c": 14.423}, "sites": [["Sr", "6c", 0, 0, 0.2593], ["Eu", "3a", 0, 0, 0], ["Ta", "3b", 0, 0, 0.5], ["O", "18f", 0.033, 0.4331, 0.2476]]}}, "notes_on_the_results": {"notes": ["The formation energy is relative to fcc Sr (ferromagnetic in r²SCAN, unlike the real metal; the moments lower that metal by about 8 meV per Sr atom), distorted bcc Eu (antiferromagnetic in r²SCAN), bcc Ta and O₂ molecules.", "The crystal lies 11 meV per atom above another structure of this formula, one built by analogy with a form of Sr₂NdTaO₆, in space group P2_1/c. That structure has a formation energy of −3.261 eV per atom and 14.4 Å³ per atom, and is listed with 20 atoms in its primitive cell. On its own mesh of k-points, that structure's gap is 0.6 eV in r²SCAN (a full calculation may find another magnetic order, and a gap that differs by about 1 eV).", "Its Eu has a moment of about 6 μB, which marks it as trivalent, or nearly so. The real trivalent ion has no moment in its ground state, since its orbital moment, which is left out here, cancels its spin. r²SCAN also puts its one empty majority-spin 4f level at or just above the Fermi level, which closes any real gap or makes it far too narrow.", "The magnetic order is undecided, since the lowest states are too close to rank with confidence.", "The band gap is indirect, from Γ to the zone-boundary point k = (0.5, 0, 0.5). Both edges of the gap belong to the majority spin. The least direct gap within one spin lies at the zone-boundary point k = (0.5, 0, 0.5). Here k is in the reciprocal axes of the conventional cell."]}, "run_times": {"relaxation_and_ground_state": ["r²SCAN single point, 3 runs (10 atoms, spin-polarised): from 7 s (4×4×4 k-mesh) to 11 s (128 k-points, light settings) on 4 vCPUs, summing to 28 s.", "r²SCAN single point, 7 runs (spin-polarised): from 7 s (20 atoms, 64 k-points, light settings) to 24 s (20 atoms, 162 k-points) on 16 vCPUs (AMD EPYC), summing to 77 s.", "r²SCAN relaxation (10 atoms, 5×5×5 k-mesh, spin-polarised, 5 steps): 6 s on 16 vCPUs (AMD EPYC).", "r²SCAN single point with band energies, 2 runs (10 atoms, 324 k-points, spin-polarised): 8 s (bands at 73 k-points) and 15 s (bands at 147 k-points) on 16 vCPUs (AMD EPYC).", "r²SCAN single point with band energies (10 atoms, 98 k-points, bands at 13 k-points, spin-polarised): 11 s on 4 vCPUs (AMD EPYC).", "r²SCAN+SOC single point with band energies (10 atoms, 98 k-points, bands at 13 k-points): 8 s on 16 vCPUs (AMD EPYC).", "Together these used 33 vCPU-minutes."]}}